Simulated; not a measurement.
{"formula": "Ta6VMo", "space_group": "I4/mmm", "property": "Bader charges", "method": {"name": "r²SCAN, with Bader's analysis of the density", "program": "our DFT code", "known_error": "In our tests on over 100 crystals, our DFT code's and VASP's mean charges of an element differed by 0.01 e in the median, and by about 0.3 e at most, in perchlorates, where our DFT code's match a calculation with all the electrons."}, "notes": ["Sites are numbered by element in the order of the structure's list, and are given only where an element's atoms differ by 0.05 e or more.", "A Bader charge is not an oxidation state: in a salt it's usually smaller, and in an alloy it also counts how the atoms share the space.", "Our own script averages the atoms' charges, and gives any maximum of the density on a bond between two like atoms of a non-metal or metalloid to those atoms.", "Electrons between the atoms, as in an electride, count as an atom's unless the density has a maximum there.", "The values leave out spin–orbit coupling.", "The remaining notes are on the crystal's structure and ground state.", "r²SCAN can give a metal moments that are too large, or that the real one lacks, and can choose the wrong order."], "structure": {"cell": {"a": 4.583, "c": 13.151}, "sites": [["Ta", "4e", 0, 0, 0.2485], ["Ta", "8g", 0, 0.5, 0.1198], ["V", "2a", 0, 0, 0], ["Mo", "2b", 0, 0, 0.5]], "relaxed_in": "r²SCAN", "starting_structure": "a calculated one from the Alexandria database"}, "values": {"mean_charges_e": {"Ta": 0.06, "V": 0.43, "Mo": -0.8}, "charges_of_unlike_sites_e": {"Ta1": -0.03, "Ta2": 0.11}, "mean_basin_volumes_Å3": {"Ta": 17.8, "V": 12.5, "Mo": 18.9}}, "ground_state": {"method": "r²SCAN", "program": "our DFT code", "energy_above_hull_meV_per_atom": 36, "magnetic_order": "antiferromagnetic"}, "run_times": {"this_property": ["Our DFT code, r²SCAN single point with Bader charges (16 atoms, 392 k-points, spin-polarised): 56 s on 16 vCPUs (AMD EPYC)."]}}